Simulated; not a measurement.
{"formula": "La3CoGa5", "space_group": "P-62m", "property": "electric field gradients and quadrupole couplings", "method": {"name": "r²SCAN", "program": "dft", "known_error": "In our tests on 74 crystals, none a known magnet or with a U, 83 quadrupole couplings lay typically 10% from the measured ones, but small ones can be far off, and in four salts with nearly degenerate d orbitals Fe's Mössbauer splittings were mostly 1.6 to 3 times too large."}, "notes": ["The gradients are for atoms at rest. Vzz is the tensor's principal value of largest size. A coupling is the size of eQVzz/h, for the isotope's tabulated quadrupole moment Q (Stone, IAEA, INDC(NDS)-0833, 2021). A site's number counts its element's sites in the structure's order.", "The gradients are those of the magnetic state, whose order, uneven filling of the orbitals or slight distortion can give a site a gradient or an asymmetry that the structure's symmetry forbids. Where it makes a site's atoms differ, the largest is given. An NQR line leaves out the hyperfine field of that order, which would split it.", "The remaining notes are on the crystal's structure and ground state.", "r²SCAN puts the magnetic metals Cr, Fe and Co too low in energy beside many of their compounds, so one that has been made can seem unstable, most of all where that element is among its competing phases."], "caution": "Some of these results are doubtful; see the notes after them.", "structure": {"cell": {"a": 7.154, "c": 4.468}, "sites": [["La", "3f", 0.3918, 0, 0], ["Co", "1a", 0, 0, 0], ["Ga", "2d", "1/3", "2/3", 0.5], ["Ga", "3g", 0.7751, 0, 0.5]], "relaxed_in": "r²SCAN", "starting_structure": "a guess, made by putting other elements into another crystal's structure, and relaxing or resizing it with learned potentials"}, "values": {"sites": {"La": {"Vzz_1e21_V_per_m2": 7.51, "asymmetry": 0.47, "isotope": "139La", "quadrupole_coupling_size_MHz": 37.4, "highest_NQR_line_MHz": 7.83}, "Co": {"Vzz_1e21_V_per_m2": 1.88, "asymmetry": 0.0, "isotope": "59Co", "quadrupole_coupling_size_MHz": 19.1, "highest_NQR_line_MHz": 4.1}, "Ga1": {"Vzz_1e21_V_per_m2": -10.5, "asymmetry": 0.0, "Vzz_axis": "along c", "isotope": "69Ga", "quadrupole_coupling_size_MHz": 43.4, "highest_NQR_line_MHz": 21.7}, "Ga2": {"Vzz_1e21_V_per_m2": -5.5, "asymmetry": 0.59, "Vzz_axis": "along c", "isotope": "69Ga", "quadrupole_coupling_size_MHz": 22.7, "highest_NQR_line_MHz": 12.0}}}, "ground_state": {"method": "r²SCAN", "program": "dft", "energy_above_hull_meV_per_atom": 144, "magnetic_order": "antiferromagnetic", "kind_of_order_is_decided_in_this_method": false}, "notes_on_the_results": {"notes": ["By Löwdin's projections, Ga1's p orbital along the axis of Vzz holds 0.89 electrons, and the two across it 0.68 each on average; Ga2's p orbital along the axis of Vzz holds 0.84 electrons, and the two across it 0.67 each on average. These counts move charge from anions to cations, so they compare only between sites with like neighbours, and to about 0.03 electron. In our tests such counts followed large changes of a gradient, but not always those of about 10%.", "At La and Co, a coarser mesh of k-points may change the gradient by up to a quarter, or by 0.04 × 10²¹ V/m² where it is small.", "The remaining notes are on the crystal's structure and ground state.", "The magnetic order is undecided, since the lowest states are too close to rank with confidence. Only some starts reach its moments, and DFT often gives such a metal moments that the real one lacks, so this one's may not be real."]}, "run_times": {"this_property": ["r²SCAN single point with electric field gradients, 2 runs (18 atoms, spin-polarised): 86 s (294 k-points) and 95 s (567 k-points) on 16 vCPUs.", "r²SCAN single point (18 atoms, 294 k-points, spin-polarised): 87 s on 16 vCPUs (AMD EPYC).", "Together these used 71 vCPU-minutes."]}}